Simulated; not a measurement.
{"formula": "BaHgS2", "space_group": "Pmc2_1", "property": "spin–orbit splittings at the band edges", "method": {"name": "r²SCAN with spin–orbit coupling", "program": "dft", "known_error": "In our tests on 11 semiconductors with no atom heavier than tellurium, r²SCAN's split-off energies were typically 5% under the measured ones (in Carrier and Wei, arXiv:cond-mat/0403409), while its gaps are usually too narrow, and its spin splittings have had only one test against measurement (Sakano et al., arXiv:1205.3005)."}, "notes": ["The bands, and so the gap, were made self-consistent with spin–orbit coupling, with no atom moved.", "Coordinates of k are in the reciprocal axes of the conventional cell.", "The remaining notes are on the crystal's structure and ground state.", "The gap in r²SCAN+rVV10 is typically 20 to 30% too narrow, by our tests."], "values": {"r²SCAN_gap_without_the_coupling_eV": 1.46, "r²SCAN_gap_with_the_coupling_eV": 1.45, "valence_top_at": "near k = (0.06, 0, 0)", "conduction_bottom_at": "zone-boundary point k = (0, 0.5, 0)", "valence_spin_splitting_meV": 8, "conduction_spin_splitting_meV": 0, "conduction_spin_splitting_coefficient_α_eV_Å": "under 0.05"}, "structure": {"cell": {"a": 4.218, "b": 14.363, "c": 7.337}, "sites": [["Ba", "2a", 0, 0.1015, 0], ["Ba", "2a", 0, 0.3911, 0.3221], ["Hg", "2b", 0.5, 0.142, 0.5035], ["Hg", "2b", 0.5, 0.3523, 0.8395], ["S", "2a", 0, 0.2234, 0.6155], ["S", "2b", 0.5, 0.0159, 0.2745], ["S", "2b", 0.5, 0.262, 0.1067], ["S", "2b", 0.5, 0.4688, 0.6142]], "relaxed_in": "r²SCAN+rVV10", "starting_structure": "a measured one from the Crystallography Open Database"}, "ground_state": {"method": "r²SCAN+rVV10", "program": "dft", "energy_above_hull_meV_per_atom": 0, "magnetic_order": "none"}, "notes_on_the_results": {"notes": ["Without the coupling, neither edge is a threefold level that lies clear of the other bands, so no split-off energy is given.", "Spins at the valence edge: the band's two branches lie 8.3 meV apart. The edge lies 0.093 Å⁻¹ from Γ, where time reversal makes them meet, and 33 meV higher than the band there. That is more than the splitting, so the edge has been moved by something else, and no linear coefficient describes it. Close to Γ the band's branches part by 2αk, with α of 0.60 eV Å along [1 0 0], 0.07 along [0 1 0], and next to nothing at right angles to both, which doesn't count as the edge's.", "Spins at the conduction edge: the band's two branches lie within 1 meV of each other. Near the zone-boundary point k = (0, 0.5, 0) they have no splitting that is linear in k, or one with a coefficient under 0.05 eV Å. The fit gives about 0.027, which is too small to be resolved here."]}, "run_times": {"this_property": ["r²SCAN single point, 2 runs (16 atoms): 15 s (24 k-points) and 32 s (84 k-points) on 4 vCPUs (AMD EPYC).", "r²SCAN single point with band energies (16 atoms, 24 k-points, bands at 44 k-points): 10 s on 16 vCPUs (AMD EPYC).", "r²SCAN single point with band energies, 2 runs (16 atoms, 24 k-points): 18 s (bands at 8 k-points) and 18 s (bands at 7 k-points) on 4 vCPUs (AMD EPYC).", "r²SCAN+SOC single point with band energies (16 atoms, 24 k-points, with a search for the band edges over many further k-points): 2.0 min on 16 vCPUs (Intel Xeon).", "Together these used 41 vCPU-minutes."]}}